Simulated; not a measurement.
{"formula": "CrGe", "space_group": "Amm2", "property": "electric field gradients and quadrupole couplings", "method": {"name": "r²SCAN", "program": "dft", "known_error": "In our tests on 74 crystals, none a known magnet or with a U, 83 quadrupole couplings lay typically 10% from the measured ones, but small ones can be far off, and in four salts with nearly degenerate d orbitals Fe's Mössbauer splittings were mostly 1.6 to 3 times too large."}, "notes": ["The gradients are for atoms at rest. Vzz is the tensor's principal value of largest size. A coupling is the size of eQVzz/h, for the isotope's tabulated quadrupole moment Q (Stone, IAEA, INDC(NDS)-0833, 2021). A site's number counts its element's sites in the structure's order.", "The gradients are those of the magnetic state, whose order, uneven filling of the orbitals or slight distortion can give a site a gradient or an asymmetry that the structure's symmetry forbids. Where it makes a site's atoms differ, the largest is given. An NQR line leaves out the hyperfine field of that order, which would split it.", "The remaining notes are on the crystal's structure and ground state.", "r²SCAN puts the magnetic metals Cr, Fe and Co too low in energy beside many of their compounds, so one that has been made can seem unstable, most of all where that element is among its competing phases.", "r²SCAN can give a metal moments that are too large, or that the real one lacks, and can choose the wrong order."], "caution": "Some of these results are doubtful; see the notes after them.", "values": {"sites": {"Cr1": {"Vzz_1e21_V_per_m2": 4.51, "asymmetry": 1.0, "isotope": "53Cr", "quadrupole_coupling_size_MHz": 16.4, "highest_NQR_line_MHz": 9.43}, "Cr2": {"Vzz_1e21_V_per_m2": -4.64, "asymmetry": 0.51, "Vzz_axis": "at 23° to its shortest bond (to Cr)", "isotope": "53Cr", "quadrupole_coupling_size_MHz": 16.8, "highest_NQR_line_MHz": 8.78}, "Ge1": {"Vzz_1e21_V_per_m2": 28.6, "asymmetry": 0.1, "isotope": "73Ge", "quadrupole_coupling_size_MHz": 135, "highest_NQR_line_MHz": 22.5}, "Ge2": {"Vzz_1e21_V_per_m2": -16.0, "asymmetry": 0.19, "isotope": "73Ge", "quadrupole_coupling_size_MHz": 75.9, "highest_NQR_line_MHz": 12.6}}}, "structure": {"cell": {"a": 4.158, "b": 9.142, "c": 5.114}, "sites": [["Cr", "2a", 0, 0, 0], ["Cr", "4d", 0, 0.2426, 0.217], ["Ge", "2a", 0, 0, 0.5029], ["Ge", "4e", 0.5, 0.1634, 0.9613]], "relaxed_in": "r²SCAN", "starting_structure": "a calculated one from the Alexandria database"}, "ground_state": {"method": "r²SCAN", "program": "dft", "energy_above_hull_meV_per_atom": 57, "magnetic_order": "antiferromagnetic", "kind_of_order_is_decided_in_this_method": false}, "notes_on_the_results": {"notes": ["By Löwdin's projections, Cr1's d orbitals hold 5.17 electrons, and dxy + dx²−y² − (dxz + dyz)/2 − dz² is +0.08, with z along the axis of Vzz; Cr2's d orbitals hold 5.13 electrons, and dxy + dx²−y² − (dxz + dyz)/2 − dz² is −0.12, with z along the axis of Vzz. These counts move charge from anions to cations, so they compare only between sites with like neighbours, and to about 0.03 electron. A positive imbalance makes Vzz more positive, but uneven p orbitals, which aren't counted, often outweigh it.", "At Ge1 and Ge2, a coarser mesh of k-points may change the gradient by up to a quarter, or by 0.04 × 10²¹ V/m² where it is small.", "Where the asymmetry is near 1, Vzz's sign and axis say little.", "The remaining notes are on the crystal's structure and ground state.", "The crystal's relaxation began in space group P6/mmm with 6 atoms in the primitive cell, and didn't keep that symmetry.", "The magnetic order is undecided, since the lowest states are too close to rank with confidence.", "A non-collinear magnetic order, of which none was calculated, is likely to be lower."]}, "run_times": {"this_property": ["r²SCAN single point with electric field gradients, 2 runs (12 atoms, spin-polarised): 37 s (448 k-points) and 71 s (990 k-points) on 16 vCPUs (AMD EPYC).", "r²SCAN single point (12 atoms, 600 k-points, spin-polarised): 72 s on 16 vCPUs (AMD EPYC).", "Together these used 48 vCPU-minutes."]}}